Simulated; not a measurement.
{"formula": "AgGaTe2", "space_group": "I-42d", "property": "dielectric response", "method": {"name": "r²SCAN perturbation theory for the field, and r²SCAN+rVV10 finite displacements for the vibrations, at 0 K", "program": "dft", "known_error": "In our tests against measurements, in r²SCAN, electronic permittivities were typically 5% off (81 crystals)."}, "notes": ["The values leave out spin–orbit coupling.", "The remaining notes are on the crystal's structure and ground state.", "r²SCAN+rVV10 puts Cu's and Ag's filled d levels too high, so such a compound's gap is typically 0.6 to 1.1 eV too narrow, and can close.", "With spin–orbit coupling a gap in r²SCAN+rVV10 is usually too narrow, so it needn't be nearer the real one than the gap without."], "caution": "Some of these results are doubtful; see the notes after them.", "structure": {"cell": {"a": 6.327, "c": 12.05}, "sites": [["Ag", "4a", 0, 0, 0], ["Ga", "4b", 0, 0, 0.5], ["Te", "8d", 0.2684, 0.25, 0.125]], "relaxed_in": "r²SCAN+rVV10", "starting_structure": "a measured one from the Crystallography Open Database"}, "values": {"static_permittivity": null, "electronic_permittivity": null, "ionic_permittivity": null, "refractive_index": null, "principal_refractive_indices": null, "birefringence": null, "reflectance_below_the_gap": null, "electronic_polarisability_Å3_per_formula_unit": null, "static_permittivity_tensor": null, "electronic_permittivity_tensor": null, "born_charges_e": null, "infrared_active_frequencies_cm-1": null, "permittivity_that_each_adds": null, "other_optical_frequencies_cm-1": null, "highest_polar_longitudinal_frequency_cm-1": null}, "measured": ["The measured refractive index is 3, the average index at wavelengths beyond several microns, on undoped crystals (Ohmer et al., Journal of Applied Physics, 1999).", "The measured birefringence is 0.017, for light of 15 μm, on undoped crystals (Ohmer et al., Journal of Applied Physics, 1999).", "An index that is measured with visible or near-infrared light lies above its long-wavelength limit, and the more so the nearer the light is to the gap."], "ground_state": {"method": "r²SCAN+rVV10", "program": "dft", "energy_above_hull_meV_per_atom": 0, "magnetic_order": "none"}, "notes_on_the_results": {"notes": ["The numbers that follow are only as calculated, and are too unsure to count as results. The response to a field didn't converge with the k-points. The DFT code puts the error of ε∞ at 0.69.", "Electronic permittivity ε∞, with the ions held: 9.91 in the plane of a and b and 10.07 along c, with a mean of 9.97. Well below the gap and above the vibrations, the mean gives a refractive index of 3.157, and the birefringence is 0.025, with the higher index for a field along c.", "Born charges in e, as means over directions: Ag +1.09, Ga +2.60, Te −1.84 (principal values −2.59, −1.60 and −1.34).", "Static permittivity, with the ions free and the cell held: 11.9 in the plane of a and b and 12.4 along c, with a mean of 12.1. Of the 2.10 that the ions add to the mean permittivity, 0.55 comes from the vibration at 205 cm⁻¹ (kinetic energy 75% Ga and 24% Te), 0.49 from that at 198 cm⁻¹ (56% Ga and 44% Te) and 0.39 from that at 198 cm⁻¹ (60% Ga and 40% Te). The lowest vibration that adds 0.1 or more is at 116 cm⁻¹ (61% Ag, 26% Te and 12% Ga), and adds 0.18. The polar vibrations' mean frequency, weighted by what each adds and taken over inverse squares, is 168 cm⁻¹. That leaves out those under 116 cm⁻¹, which together add only 0.06.", "Optical vibrations at Γ, without the longitudinal shift, in cm⁻¹: 28* (×2), 52*, 57, 66* (×2), 116* (×2), 125, 130, 131, 135*, 139* (×2), 143, 198* (×2), 198*, 204, 205* (×2). Those marked * are infrared-active. The lowest optical vibration's kinetic energy is 53% Ag and 42% Te, and the highest one's 75% Ga and 24% Te. With the field that a long polar wave brings, the highest frequency in any direction is 217 cm⁻¹.", "The remaining notes are on the crystal's structure and ground state.", "Learned potentials relaxed some other structures of this formula and put them higher, and DFT didn't calculate them, so one may still be lower."]}, "run_times": {"this_property": ["r²SCAN+rVV10 finite-difference Γ-point phonons with their ground state (8 atoms, 147 k-points): 3.2 min on 16 vCPUs (AMD EPYC).", "r²SCAN DFPT permittivity and Born charges with their ground state (8 atoms, 147 k-points, 320-point k-mesh for the field's response in a reduced basis): 4.3 min on 16 vCPUs (Intel Xeon).", "r²SCAN DFPT permittivity and Born charges with their ground state (8 atoms, 800 k-points, 1,920-point k-mesh for the field's response in a reduced basis): 15 min on 32 vCPUs (Intel Xeon).", "Together these used 9.8 vCPU-hours."]}}